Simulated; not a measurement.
{"formula": "ZrNbHgC", "space_group": "P-3m1", "property": "Bader charges", "method": {"name": "r²SCAN, with Bader's analysis of the density", "program": "our DFT code", "known_error": "In our tests on over 100 crystals, our DFT code's and VASP's mean charges of an element differed by 0.01 e in the median, and by about 0.3 e at most, in perchlorates, where our DFT code's match a calculation with all the electrons."}, "notes": ["Sites are numbered by element in the order of the structure's list, and are given only where an element's atoms differ by 0.05 e or more.", "A Bader charge is not an oxidation state: in a salt it's usually smaller, and in an alloy it also counts how the atoms share the space.", "Our own script averages the atoms' charges, and gives any maximum of the density on a bond between two like atoms of a non-metal or metalloid to those atoms.", "Electrons between the atoms, as in an electride, count as an atom's unless the density has a maximum there.", "The values leave out spin–orbit coupling."], "structure": {"cell": {"a": 3.296, "c": 14.399}, "sites": [["Zr", "2d", "1/3", "2/3", 0.0876], ["Nb", "2d", "1/3", "2/3", 0.4242], ["Hg", "2d", "1/3", "2/3", 0.7413], ["C", "1a", 0, 0, 0], ["C", "1b", 0, 0, 0.5]], "relaxed_in": "r²SCAN", "starting_structure": "a calculated one, made by putting other elements into a structure from the Materials Project or the Crystallography Open Database and relaxing it with the learned potential PET-OMat"}, "values": {"mean_charges_e": {"Zr": 1.66, "Nb": 1.39, "Hg": -0.98, "C": -2.08}, "charges_of_unlike_sites_e": {"C1": -2.22, "C2": -1.94}, "mean_basin_volumes_Å3": {"Zr": 13.9, "Nb": 14.0, "Hg": 26.7, "C": 13.1}}, "ground_state": {"method": "r²SCAN", "program": "our DFT code", "energy_above_hull_meV_per_atom": 42, "magnetic_order": "none"}, "run_times": {"this_property": ["Our DFT code, r²SCAN single point with Bader charges (8 atoms, 900 k-points): 26 s on 4 vCPUs (Intel Xeon)."]}}